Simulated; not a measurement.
{"formula": "Cu2AuIn", "space_group": "Pmmn", "property": "electric field gradients and quadrupole couplings", "method": {"name": "r²SCAN", "program": "dft", "known_error": "These runs use's own PAW data, which differ from the ground state's."}, "notes": ["The gradients are for atoms at rest. Vzz is the tensor's principal value of largest size. A coupling is the size of eQVzz/h, for the isotope's tabulated quadrupole moment Q (Stone, IAEA, INDC(NDS)-0833, 2021).", "Spin–orbit coupling is left out, which can move the gradients at and beside Au and In. In our tests it moved some heavy elements' by next to nothing, and Bi's in Bi₂Se₃ by over half."], "caution": "Some of these results are doubtful; see the notes after them.", "structure": {"origin_choice": 2, "cell": {"a": 4.478, "b": 5.8, "c": 4.723}, "sites": [["Cu", "4e", 0.25, 0.4996, 0.1694], ["Au", "2a", 0.25, 0.25, 0.691], ["In", "2b", 0.25, 0.75, 0.6835]], "relaxed_in": "r²SCAN", "starting_structure": "a calculated one from the Open Quantum Materials Database"}, "values": {"sites": {"Cu": {"Vzz_1e21_V_per_m2": 1.19, "asymmetry": 0.69, "isotope": "63Cu", "quadrupole_coupling_size_MHz": 6.33, "highest_NQR_line_MHz": 3.41}, "Au": {"Vzz_1e21_V_per_m2": 1.88, "asymmetry": 0.54, "Vzz_axis": "along b (towards a neighbouring In)", "isotope": "197Au", "quadrupole_coupling_size_MHz": 24.9, "highest_NQR_line_MHz": 13.0}, "In": {"Vzz_1e21_V_per_m2": -1.23, "asymmetry": 0.3, "isotope": "115In", "quadrupole_coupling_size_MHz": 23.0, "highest_NQR_line_MHz": 3.81}}}, "ground_state": {"method": "r²SCAN", "program": "dft", "energy_above_hull_meV_per_atom": 60, "magnetic_order": "none"}, "notes_on_the_results": {"notes": ["At Au, a coarser mesh of k-points changes the gradient by 23%.", "By Löwdin's projections in the DFT code, Au's d orbitals hold 9.69 electrons, and dxy + dx²−y² − (dxz + dyz)/2 − dz² is +0.01, with z along the axis of Vzz. These counts move charge from anions to cations, so they compare only between sites with like neighbours, and to about 0.03 electron. A positive imbalance makes Vzz more positive, but uneven p orbitals, which aren't counted, often outweigh it.", "The gradient at Au is less sure than the known error says. Those of linear gold(I) were 11 to 38% too small, and those of square-planar gold(III) up to 1.9 mm/s off, most of all where the measured one is near zero.", "At Cu and In, a coarser mesh of k-points may change the gradient by up to a quarter, or by 0.04 × 10²¹ V/m² where it is small."]}, "run_times": {"this_property": ["r²SCAN single point with electric field gradients (8 atoms, 3,120 k-points): 76 s on 4 vCPUs (Intel Xeon).", "r²SCAN single point with electric field gradients on a coarser k-mesh as a check (8 atoms, 1,540 k-points): 48 s on 4 vCPUs (Intel Xeon).", "r²SCAN single point (8 atoms, 672 k-points): 36 s on 4 vCPUs (AMD EPYC).", "Together these used 11 vCPU-minutes."]}}